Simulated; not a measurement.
{"formula": "NaZnMoF6", "space_group": "P-31c", "property": "effective masses", "method": {"name": "r²SCAN+U without spin–orbit coupling or phonons, as the bare bands' conductivity masses, averaged over each edge's carriers at 300 K", "program": "The DFT code and BoltzTraP2 26.3.1"}, "notes": ["A carrier's mass is the harmonic mean over directions.", "The distance to the next band is the least at one k-point, among the states within 0.1 eV of the edge.", "The masses are averaged over magnetic domains.", "The moments are held in their order, which a real crystal may have lost at 300 K. Another order, even of nearly the same energy, can halve or double a heavy mass.", "Values are capped at 50 mₑ. A heavier mass is only rough, and the interpolation's noise can make it far too light.", "These masses can depend strongly on the U, and with the same U two codes differed by a quarter in one of our tests. Real carriers in such a crystal may hop as small polarons, which are left out.", "The remaining notes are on the crystal's structure and ground state.", "The gap in r²SCAN+U may be too narrow, but a U on Mo or W can also open a gap in a crystal that is really a metal.", "r²SCAN+U can choose the wrong magnetic order, or give one to a crystal that really has none."], "caution": "Some of these results are doubtful; see the notes after them.", "values": {"electron_mass_mₑ": 0.64, "electron_masses_by_direction_mₑ": {"in the ab plane": 0.61, "along c": 0.7}, "electron_density_of_states_mass_mₑ": 0.63, "effective_density_of_conduction_states_at_300_K_per_cm3": 1.3e+19, "distance_to_the_next_conduction_band_of_its_spin_eV": 0.75, "hole_mass_mₑ": "over 50", "hole_masses_by_direction_mₑ": {"in the ab plane": "over 50", "along c": "over 50"}, "hole_density_of_states_mass_mₑ": 23, "effective_density_of_valence_states_at_300_K_per_cm3": 2.8e+21, "distance_to_the_next_valence_band_of_its_spin_eV": 0.0}, "structure": {"cell": {"a": 5.445, "c": 9.375}, "sites": [["Na", "2b", 0, 0, 0], ["Zn", "2c", "1/3", "2/3", 0.25], ["Mo", "2d", "2/3", "1/3", 0.25], ["F", "12i", 0.0045, 0.355, 0.1376]], "relaxed_in": "r²SCAN+U (U = 2.7 eV on Mo)", "starting_structure": "a calculated one from the Alexandria database"}, "ground_state": {"method": "r²SCAN+U", "program": "dft", "energy_above_hull_meV_per_atom": 15, "magnetic_order": "antiferromagnetic", "kind_of_order_is_decided_in_this_method": false}, "notes_on_the_results": {"notes": ["Holes: 55 mₑ in the ab plane and 150 along c, with a harmonic mean of 70. Their density-of-states mass, with all bands and valleys, is 22.9 mₑ. At the edge's own wavevector, the next band of its spin lies 0.03 eV lower. Among the states within 0.1 eV of the edge, that vertical distance falls to zero.", "The magnetic cell is twice as large as the crystal's primitive cell. That folds the bands, so the next band can be the same one, brought from another wavevector.", "The remaining notes are on the crystal's structure and ground state.", "The magnetic order is undecided, since the lowest states are too close to rank with confidence."], "on_the_method": {"known_error": "We have no test on magnets or on bands as narrow as its holes', whose masses depend strongly on the functional and the U, and whose real carriers often hop as small polarons."}}, "run_times": {"this_property": ["r²SCAN+U single point with band energies, 5 runs (36 atoms, 96 k-points, spin-polarised): from 72 s (bands at 320 k-points) to 2.4 min (bands at 153 k-points) on 16 vCPUs, summing to 8.2 min.", "BoltzTraP2, band interpolation and Boltzmann transport (36 atoms, 14 bands, 297 irreducible k-points): 7 s on 4 vCPUs (AMD EPYC).", "Together these used 2.2 vCPU-hours."]}}